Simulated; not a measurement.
{"formula": "LaY2AlC", "space_group": "P4/mmm", "property": "plasma frequency and Fermi velocity", "method": {"name": "r²SCAN", "program": "The DFT code and BoltzTraP2 26.3.1", "known_error": "In our tests on 28 metals, its plasma frequencies missed the measured ones by 13% in the median and were mostly too high, most of all in the magnets Fe and FeSn, at 1.7 and 2.6 times the measured."}, "notes": ["BoltzTraP2 interpolated the bands from 2548 irreducible k-points. The sums over the Fermi surface are at 300 K, without spin–orbit coupling. The plasma frequency is Drude's, unscreened. All electrons are taken to have one mean free path λ, which isn't calculated. Correlations that make electrons heavier are left out."], "caution": "Some of these results are doubtful; see the notes after them.", "structure": {"cell": {"a": 4.933, "c": 5.169}, "sites": [["La", "1a", 0, 0, 0], ["Y", "2e", 0, 0.5, 0.5], ["Al", "1c", 0.5, 0.5, 0], ["C", "1b", 0, 0, 0.5]], "relaxed_in": "r²SCAN", "starting_structure": "a calculated one from the Alexandria database"}, "values": {"plasma_frequency_eV": 1.07, "rms_fermi_velocity_1e5_m_per_s": 2.03, "resistivity_times_mean_free_path_1e-16_ohm_m2": 96.7, "lowest_plasma_frequency_eV": 1.01, "highest_plasma_frequency_eV": 1.18, "resistivity_times_mean_free_path_along_best_axis_1e-16_ohm_m2": 80.2, "resistivity_times_mean_free_path_along_worst_axis_1e-16_ohm_m2": 108}, "ground_state": {"method": "r²SCAN", "program": "dft", "energy_above_hull_meV_per_atom": 56, "magnetic_order": "none"}, "notes_on_the_results": {"notes": ["The plasma frequency is 1.01 eV in the ab plane and 1.18 along c, with a root mean square of 1.07. On their own k-mesh, these sums have 0.27 states per eV and atom at the Fermi level.", "The resistivity times λ is 108 × 10⁻¹⁶ Ω m² in the ab plane and 80.2 along c, with a harmonic mean of 96.7.", "In this method it has few carriers, whose number rests on a slight overlap of the bands, so these figures are only rough."]}, "run_times": {"this_property": ["r²SCAN single point with band energies, 6 runs (5 atoms, 320 k-points): from 11 s (bands at 70 k-points) to 22 s (bands at 320 k-points) on 4 vCPUs (AMD EPYC), summing to 94 s.", "r²SCAN single point with band energies, 3 runs (5 atoms, 320 k-points): from 10 s (bands at 392 k-points) to 18 s (bands at 2,548 k-points) on 16 vCPUs (AMD EPYC), summing to 38 s.", "BoltzTraP2, band interpolation and Boltzmann transport, 5 runs (5 atoms, 7 bands): from 2 s (70 irreducible k-points) to 44 s (2,548 irreducible k-points) on 4 vCPUs (AMD EPYC), summing to 59 s.", "Together these used 20 vCPU-minutes."]}}